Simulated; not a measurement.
{"formula": "ZnGa2Se4", "space_group": "P-42m", "property": "point defect", "of": {"defect": "Si on Ga's site"}, "method": {"name": "DD-RSH-CAM supercell at one k-point, with the atoms held where r²SCAN left them after a search in PBEsol, and corrected for its size", "program": "VASP 6.6.1, with our DFT code for the band gap and the permittivities, and pydefect 0.10.1 for the correction", "known_error": "Seventeen donors' levels were 0.19 eV from measured ones on average, but the six deeper than 0.1 eV were 0.4 off and the worst 1.7."}, "notes": ["Charges from +1 to −1 were calculated, in a supercell of 56 atoms whose images lie 11.3 Å apart. There, at one mean-value k-point, away from Γ, VASP relaxed eleven defect structures with PBEsol, and then, with r²SCAN, the best at each charge that the defect held. A relaxation stops, often at its first step in the second functional, once it is predicted to gain under 4 meV more in the first or 8 meV in the second, and that gain is counted. One that runs out of steps may have up to 50 meV left. The size correction (after Kumagai and Oba) uses a static permittivity of 9.9 to 10.2 by axis.", "Only the nearest neighbours are listed, so longer bonds may be left out.", "A shallow level's depth isn't the hybrid's own, since the model takes its mass and permittivity from the study in r²SCAN.", "The remaining notes are on the crystal's structure and ground state.", "The gap in r²SCAN is typically 20 to 30% too narrow, by our tests."], "caution": "The crystal's structure or ground state is in some doubt; see the notes after the results.", "structure": {"cell": {"a": 5.463, "c": 5.635}, "sites": [["Zn", "1a", 0, 0, 0], ["Ga", "2f", 0.5, 0, 0.5], ["Se", "4n", 0.2659, 0.2659, 0.2394]], "relaxed_in": "r²SCAN", "starting_structure": "a calculated one from the Alexandria database"}, "values": {"host_band_gap_eV": 2.6, "stable_charges": [1, 0], "transition_levels": [{"charges": "+1/0", "above_valence_band_eV": 2.58, "below_conduction_band_eV": 0.02, "kind": "shallow donor"}]}, "ground_state": {"method": "r²SCAN", "program": "our DFT code", "energy_above_hull_meV_per_atom": 9, "magnetic_order": "none"}, "notes_on_the_results": {"notes": ["VASP then ran DD-RSH-CAM on three of the defect's structures and on the perfect cell, with the atoms held. Those are the states that were stable in r²SCAN or might become so, and the hybrid hasn't tested any other charge. The valence-band top is the perfect cell's highest level, moved by r²SCAN's step from its k-point to the true top, and the gap of 2.6 eV is DD-RSH-CAM's by our DFT code. DD-RSH-CAM's share of exact exchange falls from 100% at short range to 15% at long range, which is the inverse of the crystal's electronic permittivity, and is half way between at 0.4 Å.", "As the Fermi level rises through the gap, the defect's charge goes from +1 to 0. (+1/0) is shallow: no deeper state of its electron was found, and a hydrogen-like model with a calculated band mass of 0.17 free-electron masses binds it by roughly 0.023 eV. No negative state was found to be stable in the gap (though the crossing (+1/−1) lies only 0.10 eV inside the conduction band).", "Counting from the valence-band top, the study from r²SCAN's energies, in HSE06's gap of 2.2 eV, has (+1/0) shallow, about 0.023 eV from the conduction-band bottom by a hydrogen-like model.", "At a charge of +1, it has 4 Se at 2.31 Å, where Ga had 4 Se at 2.43 Å.", "The remaining notes are on the crystal's structure and ground state.", "The crystal lies 9 meV per atom above another structure of this formula, one from the Materials Project in space group I-4."]}, "run_times": {"this_property": ["Our DFT code, r²SCAN DFPT permittivity and Born charges with their ground state (7 atoms, 5×5×5 k-mesh, further k-points of its own for the field's response): 19 s on 16 vCPUs (AMD EPYC).", "Our DFT code, RPA@r²SCAN dielectric matrix at one q-point with its ground state (7 atoms, 2 k-points, 702 empty bands, 150 eV screening cutoff): 9 s on 16 vCPUs (Intel Xeon).", "Our DFT code, DD-RSH-CAM single point (7 atoms, 54 k-points): 13 s on 16 vCPUs (AMD EPYC).", "Our DFT code, DD-RSH-CAM's screened stand-in single point with band energies, 2 runs (7 atoms, 54 k-points, bands at 1 k-point): 44 to 45 s each on 16 vCPUs (Intel Xeon).", "Our DFT code, r²SCAN single point (7 atoms, 54 k-points): 7 s on 4 vCPUs (Intel Xeon).", "Our DFT code, HSE06 single point with band energies, 2 runs (7 atoms, 54 k-points, bands at 1 k-point): 20 to 42 s each on 16 vCPUs.", "Our DFT code, r²SCAN single point with band energies (7 atoms, 108 k-points, bands at 4 k-points): 8 s on 4 vCPUs (Intel Xeon).", "Our DFT code, r²SCAN DFPT Γ-point phonons, permittivity and Born charges with their ground state (7 atoms, 5×5×5 k-mesh, further k-points of its own for the field's response): 29 s on 16 vCPUs (AMD EPYC).", "pydefect, finite-size charge corrections, 15 runs: 1 to 3 s each on 4 vCPUs, summing to 32 s.", "Its runs, timed or not, include those on the perfect crystal, and the semilocal search for the defect's structures."]}}